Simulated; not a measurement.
{"case": "Cu as an interstitial at the interface of NiSi(101) on Si(111)", "method": "The results below are calculated by density functional theory, and not measured. Each follows the name of its functional. The learned potential PET-MAD relaxed 211 starting structures. From its lowest, the roomiest holes, forms found in other regions and displacements of the best, r²SCAN in our DFT code (PAW, 500 eV, Gaussian smearing of 0.1 eV) relaxed 40 to 0.02 eV/Å on a shifted 3×3 k-mesh, and gave the listed sites' values on 6×6. The slab has a dipole correction. Its two ends are held, at the distance that PET-MAD's relaxation or else the clean cell gave, unless r²SCAN's stress across it was over 0.3 GPa and so reset that. HSE06, also in our DFT code, ran on the whole cell at r²SCAN's structures. Its value is its difference from r²SCAN on 4×4, added to r²SCAN's. Taking that on 3×3 instead moves the energies and shifts that are given by up to 0.01 eV. For 4 of HSE06's sites our DFT code warned that a state with a gap or unpaired electrons might lie lower, which wasn't pursued. Band edges are the bulk crystal's in the same functional, placed in the cell by the potential at its atoms. For the lower density, only each region's lowest site, and any undistorted rival of a distorted one, were relaxed again by r²SCAN in a wider cell, with spin where they had it and values on 3×3. The meshes leave a change of under about 0.03 eV between the densities unresolved. A site has spin only where a moment is given. Nothing has spin–orbit coupling.", "check_against_measurements": "This method failed its check against measurements: r²SCAN missed 14 segregation and partition energies at silicides and germanides by 0.46 eV (root mean square), against 0.28 eV for guessing zero, though nearly all of those rest on one study each and about half weren't at equilibrium. Its shifts at the lowest site missed 22 measured changes in the effective barrier, mostly at unknown densities of dopant, by 0.26 eV, against 0.29 eV for guessing no change, and had the right sign for only 11 of the 15 that were 0.1 eV or more. No measurement tested the segregation energy from the semiconductor's interior, which site is lowest, the barriers themselves, or any value in HSE06 or at the lower density.", "numerical_checks": "In 24 cases at contacts, r²SCAN single points in VASP came within 0.08 eV of our DFT code's for one segregation energy each and any shift, and a finer k-mesh moved those by up to 0.04 eV. A longer search found no lower site for that energy but for a form of Se in Si that only a dense sheet can take. A slab thinner by a fifth moved four dopants' energies at one contact by up to 0.07 eV from the semiconductor's interior and 0.13 eV from the metal's.", "limits": "This is one ordered interface at 0 K, with one dopant atom in each cell. It has no steps, dislocations, vacancies, clusters or second phases, which can dominate a real sample, and nothing tests whether so much of the dopant would dissolve.", "interface": "Calculated figures here are r²SCAN's, unless another method is named. NiSi (MnP type, space group Pnma, with a = 5.11, b = 3.35 and c = 5.57 Å before straining) is laid with its (101) face on Si(111), and its [1 0 −1] direction along the semiconductor's [1 0 −1]. The semiconductor has r²SCAN's own lattice, and the contact is strained to fit it, by +1.9% along that direction and −0.4% across it. That leaves it under a mean tension of 2.4 GPa, which a relaxed film lacks. That stress lowers a dopant's energy inside the contact by about 0.08 eV for each 5 Å³ that it adds, and does the opposite for one that shrinks the crystal. This orientation was picked because it fits a small cell, and needn't be the one in which a real film grows. The Si ends in a plane of 4 Si. The next plane has 4 Si, and the one over it 4 Ni and 2 Si. At the interface, 3 Si lie off the contact's own sites, and are counted with it. The bonds from the semiconductor to the contact, up to 1.2 times the sum of the covalent radii, are 4 Si–Si of 2.31 to 2.40 Å. The slab has 29 Å of the semiconductor under 15 Å of the contact. The contact's far face is held on the strained crystal's sites, and is bare. Hydrogen closes every bond of the semiconductor's far face. The learned potential PET-MAD searched over where each crystal ends and how the two lie, with single atoms of Ni and Si added or removed, and r²SCAN relaxed 10 of its lowest structures. The lowest of those was taken. Short anneals with that potential then found no lower arrangement of the same atoms. The search may have missed a lower structure, and kept only abrupt ones, so any mixing or further reaction of the two crystals is left out. The structure wasn't compared with a measured one.", "definitions": "The segregation energy is that of the cell with Cu on the lowest site found at the interface, less that with it on the lowest found in one side's interior, both as an interstitial. It is negative where the dopant prefers the interface, which reaches from about 3.1 Å under the boundary to 3.5 Å over it. The boundary is the height at which Si, below, meets NiSi. The energies in sites count from that lowest site at the interface. Every cell is neutral and has one dopant, so in an interior too the dopants form a sheet. Its carriers can pass to the other side, 1 to 2 nm away, so that reference isn't a bulk crystal's at a set Fermi level. The shift is the doped cell's barrier for electrons less the clean cell's, from the electrostatic potential at the deep atoms of each side, so that it includes any band bending in the first 1 to 2 nm. The barrier for holes changes by as much the other way. A barrier lies between the Fermi level and a band edge of bulk Si, and is negative where the Fermi level is in that band. Cu was also tried in place of Ni or Si, with DFT only where the potential put that near the lowest. Sites that replace different atoms are compared at the chemical potentials that the crystals Si and NiSi set.", "warnings": ["Some of these results are doubtful; see the notes after them."], "dopant_density_in_1e14_per_cm2": 1.95, "segregation_energy_eV": {"from the interior of Si": {"r2SCAN": -1.8, "HSE06": -1.83}, "from the interior of NiSi": {"r2SCAN": -1.83, "HSE06": -1.9}}, "electron_barrier_shift_eV": {"r2SCAN": 0.1, "HSE06": 0.13}, "lowest_site_at_the_interface": {"relaxed_in": "r2SCAN", "place": "the interface", "sort": "as an interstitial", "height_over_the_boundary_A": 1.1, "neighbours": "5 Si at 2.33 to 2.71 Å and 3 Ni at 2.56 to 2.94 Å", "largest_move_of_another_atom_A": 0.8}, "partition_energy_eV": {"inside NiSi less inside Si": {"r2SCAN": 0.03, "HSE06": 0.07}}, "barriers_eV": {"r2SCAN": {"clean": {"for electrons": 0.39, "for holes": 0.39}, "doped": {"for electrons": 0.49, "for holes": 0.29}}, "HSE06": {"clean": {"for electrons": 0.52, "for holes": 0.64}, "doped": {"for electrons": 0.65, "for holes": 0.51}}}, "at_a_lower_density_in_r2SCAN": {"dopant_density_in_1e14_per_cm2": 0.97, "segregation_energy_eV": {"from the interior of Si": -1.69, "from the interior of NiSi": -1.69}, "electron_barrier_shift_eV": 0.13, "neighbours_at_the_interface": "5 Si at 2.24 to 2.46 Å and 2 Ni at 2.44 to 2.86 Å"}, "over_all_sorts_of_site_in_r2SCAN": {"lowest_sort": {"at the interface": "as an interstitial", "inside Si": "as an interstitial", "inside NiSi": "in place of Ni"}, "segregation_energy_eV": {"from the interior of Si": -1.8, "from the interior of NiSi": -0.49}, "electron_barrier_shift_eV": 0.1}, "sites": [{"relaxed_in": "r2SCAN", "place": "the interior of Si", "sort": "as an interstitial", "height_over_the_boundary_A": -12.9, "neighbours": "10 Si at 2.41 to 2.77 Å", "counts_as_the_interface": false, "energy_eV": {"r2SCAN": 1.8, "HSE06": 1.83}, "raises_the_upper_ends_levels_against_the_lowers_by_eV": {"r2SCAN": 0.37}}, {"relaxed_in": "r2SCAN", "place": "the interior of Si", "sort": "as an interstitial", "height_over_the_boundary_A": -12.1, "neighbours": "10 Si at 2.41 to 2.74 Å", "counts_as_the_interface": false, "energy_eV": {"r2SCAN": 1.8}, "raises_the_upper_ends_levels_against_the_lowers_by_eV": {"r2SCAN": 0.38}}, {"relaxed_in": "r2SCAN", "place": "the interface", "sort": "as an interstitial", "height_over_the_boundary_A": 0.3, "neighbours": "6 Si at 2.38 to 2.66 Å and 1 Ni at 2.42 Å", "counts_as_the_interface": true, "energy_eV": {"r2SCAN": 0.57}, "electron_barrier_shift_eV": {"r2SCAN": -0.09}}, {"relaxed_in": "r2SCAN", "place": "the interface", "sort": "as an interstitial", "height_over_the_boundary_A": 0.9, "neighbours": "5 Si at 2.38 to 2.63 Å and 2 Ni at 2.40 to 2.44 Å", "counts_as_the_interface": true, "energy_eV": {"r2SCAN": 0.42}, "electron_barrier_shift_eV": {"r2SCAN": 0.15}}, {"relaxed_in": "r2SCAN", "place": "the interface", "sort": "as an interstitial", "height_over_the_boundary_A": 1.0, "neighbours": "5 Si at 2.32 to 2.63 Å and 2 Ni at 2.56 to 2.72 Å", "largest_move_of_another_atom_A": 0.9, "counts_as_the_interface": true, "energy_eV": {"r2SCAN": 0.07, "HSE06": 0.08}, "electron_barrier_shift_eV": {"r2SCAN": 0.12, "HSE06": 0.16}}, {"relaxed_in": "r2SCAN", "place": "the interface", "sort": "as an interstitial", "height_over_the_boundary_A": 1.1, "neighbours": "5 Si at 2.33 to 2.71 Å and 3 Ni at 2.56 to 2.94 Å", "largest_move_of_another_atom_A": 0.8, "counts_as_the_interface": true, "energy_eV": {"r2SCAN": 0.0, "HSE06": 0.0}, "electron_barrier_shift_eV": {"r2SCAN": 0.1, "HSE06": 0.13}}, {"relaxed_in": "r2SCAN", "place": "the interior of NiSi", "sort": "as an interstitial", "height_over_the_boundary_A": 6.9, "neighbours": "4 Si at 2.18 to 2.25 Å and 6 Ni at 2.39 to 2.54 Å", "counts_as_the_interface": false, "energy_eV": {"r2SCAN": 1.86}}, {"relaxed_in": "r2SCAN", "place": "the interior of NiSi", "sort": "as an interstitial", "height_over_the_boundary_A": 8.5, "neighbours": "4 Si at 2.18 to 2.22 Å and 6 Ni at 2.36 to 2.47 Å", "counts_as_the_interface": false, "energy_eV": {"r2SCAN": 1.83, "HSE06": 1.9}}, {"relaxed_in": "r2SCAN", "place": "the interior of NiSi", "sort": "in place of Ni", "height_over_the_boundary_A": 8.6, "neighbours": "6 Si at 2.31 to 2.46 Å and 4 Ni at 2.61 to 2.71 Å", "replaces_atom": 115, "counts_as_the_interface": false, "energy_eV": {"r2SCAN": 0.49}}, {"relaxed_in": "r2SCAN", "place": "the interior of NiSi", "sort": "in place of Ni", "height_over_the_boundary_A": 10.0, "neighbours": "6 Si at 2.32 to 2.45 Å and 4 Ni at 2.62 to 2.69 Å", "replaces_atom": 118, "counts_as_the_interface": false, "energy_eV": {"r2SCAN": 0.49}}], "change_in_an_electrons_potential_energy": {"about": "In r²SCAN, with the dopant on that lowest site: the median over the other atoms in slices of 4 Å, against the deep atoms of Si.", "height_over_the_boundary_A": [-30, -27, -23, -18, -14, -10, -6, -2, 2, 6, 10, 14, 16], "eV": [0.0, 0.0, 0.0, 0.0, 0.0, 0.0, 0.0, -0.04, 0.0, -0.1, -0.1, -0.1, -0.09]}, "structures": {"about": "Cartesian positions in Å, both relaxed in r²SCAN. The doped one has the lowest site at the interface, and began from PET-MAD's relaxed structure. Atoms count from 1.", "cell": [[0.0, 6.6678, 0.0], [-7.6993, 0.0, 0.0], [0.0, 0.0, 60.8106]], "boundary_z": 38.18, "held_atoms": [1, 2, 8, 9, 15, 16, 22, 23, 29, 30, 31, 32, 126, 127, 128, 129, 130, 131, 132, 133, 145, 146, 147, 148, 149, 150, 151, 152], "clean": ["Si -5.764 3.333 7.995", "Si -3.839 4.444 8.755", "Si -3.841 4.445 11.110", "Si -1.916 5.556 11.897", "Si -1.918 5.556 14.254", "Si -7.692 6.667 15.041", "Si -7.694 6.668 17.399", "Si -7.689 6.666 7.995", "Si -5.764 1.110 8.755", "Si -5.766 1.111 11.110", "Si -3.841 2.222 11.897", "Si -3.843 2.222 14.254", "Si -1.918 3.333 15.040", "Si -1.919 3.334 17.398", "Si -1.914 3.333 7.995", "Si -7.689 4.444 8.755", "Si -7.691 4.445 11.110", "Si -5.766 5.556 11.897", "Si -5.767 5.556 14.254", "Si -3.843 6.667 15.041", "Si -3.844 6.668 17.399", "Si -3.839 6.666 7.995", "Si -1.914 1.110 8.755", "Si -1.916 1.111 11.110", "Si -7.691 2.222 11.897", "Si -7.692 2.222 14.254", "Si -5.768 3.333 15.040", "Si -5.769 3.334 17.398", "H -5.764 3.333 6.500", "H -7.689 6.666 6.500", "H -1.914 3.333 6.500", "H -3.839 6.666 6.500", "Si -5.769 1.111 18.185", "Si -5.771 1.112 20.543", "Si -3.846 2.223 21.330", "Si -3.848 2.224 23.688", "Si -1.924 3.335 24.477", "Si -1.927 3.335 26.836", "Si -7.701 4.447 27.620", "Si -7.705 4.447 29.979", "Si -5.787 5.563 30.772", "Si -7.694 4.445 18.184", "Si -7.695 4.445 20.542", "Si -5.770 5.556 21.327", "Si -5.771 5.556 23.684", "Si -3.848 6.668 24.470", "Si -3.850 6.668 26.827", "Si -1.921 1.106 27.607", "Si -1.919 1.102 29.961", "Si -7.706 2.220 30.753", "Si -1.919 1.111 18.186", "Si -1.921 1.112 20.544", "Si -7.696 2.223 21.331", "Si -7.697 2.224 23.690", "Si -5.772 3.335 24.477", "Si -5.774 3.337 26.837", "Si -3.850 4.451 27.625", "Si -3.853 4.455 29.987", "Si -1.925 5.557 30.784", "Si -3.844 4.445 18.184", "Si -3.845 4.445 20.541", "Si -1.921 5.556 21.329", "Si -1.922 5.557 23.686", "Si -7.695 6.667 24.469", "Si -7.695 6.666 26.825", "Si -5.773 1.112 27.617", "Si -5.773 1.114 29.975", "Si -3.835 2.222 30.738", "Si -5.798 5.563 33.134", "Si -3.870 0.010 33.894", "Si -3.900 0.019 36.244", "Si -2.466 1.166 39.442", "Si -7.708 2.221 33.108", "Si -5.756 3.308 33.832", "Si -5.720 3.309 36.163", "Si -3.847 4.466 37.010", "Si -4.459 4.518 39.267", "Si -1.931 5.559 33.153", "Si -0.018 0.022 33.955", "Si -0.022 0.046 36.338", "Si -5.736 1.171 39.537", "Si -3.822 2.220 33.085", "Si -1.918 3.331 33.937", "Si -1.917 3.329 36.315", "Si -7.625 4.435 36.931", "Si -6.796 4.504 39.088", "Ni -0.251 4.511 40.892", "Ni -4.119 6.390 40.586", "Ni -2.935 6.154 42.953", "Ni -6.649 4.504 42.990", "Si -1.287 4.507 42.937", "Si -6.411 6.209 41.332", "Si -1.841 6.068 40.905", "Si -4.433 4.504 42.044", "Ni -4.482 4.506 44.382", "Ni -0.663 6.203 44.421", "Si -2.921 6.168 45.222", "Si -6.087 6.167 44.586", "Si -0.969 4.506 45.960", "Ni -0.275 1.161 40.704", "Ni -4.120 2.625 40.572", "Ni -2.932 2.857 42.950", "Ni -6.735 1.175 43.041", "Si -1.319 1.171 42.796", "Si -6.422 2.802 41.316", "Si -1.830 2.938 40.898", "Si -4.513 1.179 42.290", "Ni -4.459 1.173 44.488", "Ni -0.663 2.810 44.419", "Si -2.919 2.846 45.221", "Si -6.087 2.845 44.589", "Si -0.984 1.173 45.986", "Si -5.783 1.142 37.133", "Si -2.011 1.109 37.122", "Ni -7.106 6.168 46.731", "Ni -3.223 4.506 46.779", "Si -5.490 4.506 46.557", "Ni -0.964 4.506 48.223", "Ni -4.854 6.166 48.154", "Ni -3.620 6.172 50.486", "Ni -7.413 4.506 50.539", "Si -1.994 4.506 50.356", "Si -7.100 6.171 48.990", "Si -2.577 6.169 48.375", "Si -5.177 4.506 49.728", "Ni -5.131 4.506 51.980", "Ni -1.325 6.173 51.924", "Ni -0.077 6.173 54.255", "Ni -3.883 4.506 54.311", "Si -6.162 4.506 54.104", "Si -3.571 6.173 52.748", "Si -6.744 6.173 52.130", "Si -1.636 4.506 53.486", "Ni -7.107 2.845 46.732", "Ni -3.230 1.173 46.799", "Si -5.508 1.172 46.588", "Ni -0.968 1.173 48.227", "Ni -4.854 2.846 48.154", "Ni -3.620 2.840 50.486", "Ni -7.413 1.172 50.532", "Si -1.996 1.172 50.365", "Si -7.100 2.842 48.990", "Si -2.577 2.843 48.376", "Si -5.171 1.172 49.724", "Ni -5.131 1.172 51.980", "Ni -1.325 2.839 51.924", "Ni -0.077 2.839 54.255", "Ni -3.883 1.172 54.311", "Si -6.162 1.172 54.104", "Si -3.571 2.839 52.748", "Si -6.744 2.839 52.130", "Si -1.636 1.172 53.486"], "doped": ["Si -5.764 3.333 7.830", "Si -3.839 4.444 8.590", "Si -3.858 4.440 10.945", "Si -1.935 5.550 11.733", "Si -1.950 5.547 14.090", "Si -7.727 6.657 14.877", "Si -7.742 6.654 17.235", "Si -7.689 6.666 7.830", "Si -5.764 1.110 8.590", "Si -5.783 1.106 10.945", "Si -3.860 2.216 11.732", "Si -3.875 2.213 14.090", "Si -1.952 3.323 14.876", "Si -1.967 3.319 17.234", "Si -1.914 3.333 7.830", "Si -7.689 4.444 8.590", "Si -7.707 4.440 10.945", "Si -5.785 5.550 11.733", "Si -5.800 5.547 14.090", "Si -3.877 6.657 14.877", "Si -3.892 6.654 17.235", "Si -3.839 6.666 7.830", "Si -1.914 1.110 8.590", "Si -1.933 1.106 10.945", "Si -7.709 2.216 11.732", "Si -7.724 2.213 14.090", "Si -5.802 3.323 14.876", "Si -5.817 3.320 17.234", "H -5.764 3.333 6.335", "H -7.689 6.666 6.335", "H -1.914 3.333 6.335", "H -3.839 6.666 6.335", "Si -5.819 1.097 18.022", "Si -5.835 1.093 20.380", "Si -3.912 2.204 21.167", "Si -3.927 2.201 23.526", "Si -2.006 3.311 24.316", "Si -2.022 3.308 26.676", "Si -7.797 4.420 27.460", "Si -7.814 4.417 29.821", "Si -5.899 5.536 30.617", "Si -7.744 4.430 18.020", "Si -7.759 4.426 20.378", "Si -5.836 5.536 21.163", "Si -5.851 5.532 23.520", "Si -3.930 6.643 24.307", "Si -3.945 6.640 26.664", "Si -2.018 1.077 27.444", "Si -2.030 1.068 29.797", "Si -7.818 2.187 30.589", "Si -1.970 1.096 18.022", "Si -1.985 1.093 20.380", "Si -7.762 2.204 21.168", "Si -7.777 2.201 23.527", "Si -5.854 3.312 24.314", "Si -5.870 3.309 26.673", "Si -3.949 4.422 27.465", "Si -3.966 4.421 29.828", "Si -2.039 5.523 30.621", "Si -3.894 4.430 18.020", "Si -3.909 4.426 20.377", "Si -1.987 5.536 21.165", "Si -2.002 5.533 23.522", "Si -7.777 6.643 24.305", "Si -7.791 6.638 26.660", "Si -5.872 1.083 27.450", "Si -5.887 1.082 29.806", "Si -3.951 2.183 30.570", "Si -5.925 5.542 32.982", "Si -3.988 -0.026 33.752", "Si -4.000 -0.044 36.114", "Si -2.587 1.175 39.403", "Si -7.835 2.188 32.944", "Si -5.881 3.284 33.657", "Si -5.870 3.265 35.981", "Si -3.985 4.399 36.875", "Si -4.534 4.528 39.162", "Si -2.059 5.520 32.989", "Si -0.159 -0.007 33.798", "Si -0.184 -0.010 36.187", "Si -6.028 1.963 39.204", "Si -3.954 2.177 32.915", "Si -2.058 3.284 33.761", "Si -2.072 3.258 36.133", "Si -7.801 4.374 36.739", "Si -7.050 4.077 38.892", "Ni -0.234 4.597 40.864", "Ni -4.076 6.287 40.638", "Ni -2.914 6.172 42.985", "Ni -6.653 4.488 43.015", "Si -1.280 4.520 42.908", "Si -6.331 6.226 41.521", "Si -1.873 6.076 40.908", "Si -4.409 4.483 42.064", "Ni -4.454 4.501 44.391", "Ni -0.648 6.206 44.419", "Si -2.902 6.170 45.231", "Si -6.061 6.171 44.590", "Si -0.947 4.511 45.962", "Ni -0.271 1.047 40.668", "Ni -4.158 2.672 40.536", "Ni -2.900 2.856 42.919", "Ni -6.722 1.207 43.080", "Si -1.295 1.177 42.780", "Si -6.487 2.798 41.418", "Si -1.772 2.928 40.827", "Si -4.483 1.182 42.249", "Ni -4.432 1.179 44.478", "Ni -0.634 2.827 44.410", "Si -2.893 2.851 45.201", "Si -6.051 2.849 44.621", "Si -0.960 1.185 45.978", "Si -5.912 1.065 36.929", "Si -2.139 1.071 37.041", "Ni -7.088 6.174 46.727", "Ni -3.199 4.506 46.783", "Si -5.468 4.513 46.562", "Ni -0.949 4.509 48.225", "Ni -4.838 6.171 48.156", "Ni -3.611 6.176 50.483", "Ni -7.406 4.510 50.538", "Si -1.986 4.509 50.361", "Si -7.090 6.176 48.989", "Si -2.561 6.174 48.375", "Si -5.167 4.509 49.730", "Ni -5.131 4.506 51.980", "Ni -1.325 6.173 51.924", "Ni -0.077 6.173 54.255", "Ni -3.883 4.506 54.311", "Si -6.162 4.506 54.104", "Si -3.571 6.173 52.748", "Si -6.744 6.173 52.130", "Si -1.636 4.506 53.486", "Ni -7.090 2.850 46.736", "Ni -3.208 1.180 46.793", "Si -5.484 1.175 46.586", "Ni -0.956 1.179 48.223", "Ni -4.843 2.847 48.156", "Ni -3.612 2.842 50.487", "Ni -7.407 1.172 50.534", "Si -1.988 1.175 50.365", "Si -7.089 2.842 48.996", "Si -2.565 2.847 48.379", "Si -5.162 1.175 49.728", "Ni -5.131 1.172 51.980", "Ni -1.325 2.839 51.924", "Ni -0.077 2.839 54.255", "Ni -3.883 1.172 54.311", "Si -6.162 1.172 54.104", "Si -3.571 2.839 52.748", "Si -6.744 2.839 52.130", "Si -1.636 1.172 53.486", "Cu -6.197 6.285 39.197"]}, "notes_on_the_results": {"warnings": ["The cell is so narrow that on a main site, in r²SCAN, Cu presses one of its neighbours to 2.37 Å from one of its copy's, against 3.53 Å in the clean cell. So the results may be far from a lone dopant's.", "Inside NiSi, r²SCAN puts Cu 1.34 eV lower in place of Ni, so the main value from there isn't counted from its lowest site."]}, "run_times": ["r²SCAN relaxation in our DFT code, 54 runs (152 to 305 atoms): 187 to 802 s each on 16 vCPUs (AMD EPYC, Intel Xeon).", "search of the dopant's sites with the learned potential PET-MAD (152 atoms): 429 s on 16 vCPUs (AMD EPYC).", "r²SCAN single point in our DFT code, 27 runs (2 to 305 atoms): 3 to 876 s each on 16 vCPUs (AMD EPYC).", "HSE06 single point in our DFT code, 10 runs (152 to 153 atoms): 267 to 566 s each on 32 vCPUs (AMD EPYC).", "r²SCAN band edges of a bulk crystal in our DFT code, 2 runs (2 atoms): 5 s each on 16 vCPUs (AMD EPYC).", "HSE06 band edges of a bulk crystal in our DFT code (2 atoms): 7 s on 16 vCPUs (AMD EPYC)."]}